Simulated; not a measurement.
{"formula": "MgTi2FeIr2Ga2", "space_group": "P-4m2", "property": "magnetic ordering temperature, exchange couplings and magnons", "method": {"name": "r²SCAN linear response, with a classical Monte Carlo", "program": "The DFT code and UppASD 6.0.2"}, "notes": ["The spins are turned slightly, with all the electrons free to relax, and the energy is mapped on E = −Σ J e·e over pairs of unit vectors, so a positive J favours parallel spins.", "The Curie–Weiss temperature is much rougher than an ordering temperature, and can have the wrong sign where couplings compete.", "A coupling's neighbours are the number of such pairs that an atom of its first site has, on average.", "The values leave out spin–orbit coupling.", "The remaining notes are on the crystal's structure and ground state.", "r²SCAN puts the magnetic metals Cr, Fe and Co too low in energy beside many of their compounds, so one that has been made can seem unstable, most of all where that element is among its competing phases.", "r²SCAN can give a metal moments that are too large, or that the real one lacks, and can choose the wrong order."], "caution": "Some of these results are doubtful; see the notes after them.", "structure": {"cell": {"a": 4.313, "c": 6.197}, "sites": [["Mg", "1a", 0, 0, 0], ["Ti", "2g", 0, 0.5, 0.2654], ["Fe", "1c", 0.5, 0.5, 0.5], ["Ir", "1b", 0.5, 0.5, 0], ["Ir", "1d", 0, 0, 0.5], ["Ga", "2g", 0, 0.5, 0.7402]], "relaxed_in": "r²SCAN", "starting_structure": "a calculated one from the Open Quantum Materials Database"}, "values": {"neel_temperature_K": 635, "mean_field_temperature_K": 801, "curie_weiss_temperature_K": 15, "model_keeps_the_order": true, "magnon_bandwidth_meV": 267, "fastest_magnon_speed_km_per_s": 60, "mean_spins_with_what_they_induce_μB": {"Fe": 2.41}, "chief_couplings": [{"pair": "Fe–Fe", "distance_Å": 4.31, "neighbours": 4, "spins": "opposed", "J_meV": -20.9}, {"pair": "Fe–Fe", "distance_Å": 6.1, "neighbours": 4, "spins": "parallel", "J_meV": 16.6}, {"pair": "Fe–Fe", "distance_Å": 6.2, "neighbours": 2, "spins": "parallel", "J_meV": 23.4}, {"pair": "Fe–Fe", "distance_Å": 7.55, "neighbours": 8, "spins": "opposed", "J_meV": -2.1}, {"pair": "Fe–Fe", "distance_Å": 8.63, "neighbours": 4, "spins": "parallel", "J_meV": -1.2}, {"pair": "Fe–Fe", "distance_Å": 8.7, "neighbours": 8, "spins": "parallel", "J_meV": -0.47}]}, "ground_state": {"method": "r²SCAN", "program": "dft", "energy_above_hull_meV_per_atom": 62, "magnetic_order": "antiferromagnetic"}, "notes_on_the_results": {"notes": ["In this calculation it is a metal.", "All of one atom's couplings add up to: Fe +207 meV. In such a sum each counts as positive where it favours this order. The model fades them out between 12 and 24 Å, and each sum is of the faded ones, though the chief couplings are given whole. In the model, parallel spins lie 102 meV per spin above this order, with the structure held.", "In the model this order is stable against every small turn, so no spiral, canting or other order lies lower.", "The magnons are from linear spin-wave theory without anisotropy. The higher magnons would be broadened by the electrons' spin flips.", "The response is on a k-mesh of 384 points, with a smearing of 0.1 eV.", "A metal's distant couplings converge slowly. In our test on 142 metals of up to 16 atoms, by the force theorem, a k-mesh 1.5 times as fine, with the couplings faded out by 36 Å, changed the mean-field temperature by a median 1%. It changed those stiffnesses and magnon speeds that we would give as values by a median 3%, and one in ten by over 14%, and it reversed the order's stability against small turns in 9 of the metals."]}, "run_times": {"this_property": ["r²SCAN single point (16 atoms, 5×5×5 k-mesh, spin-polarised, light settings): 35 s on 4 vCPUs (Intel Xeon).", "r²SCAN single point with exchange couplings (16 atoms, 384 k-points, spin-polarised): 11 min on 16 vCPUs (Intel Xeon).", "UppASD, classical Heisenberg Monte Carlo temperature scan with the model's ground state and spin waves (2 spins and 486 couplings per cell, supercells of some thousands of spins): 3.7 min on 2 vCPUs (AMD EPYC).", "Together these used 3.1 vCPU-hours."]}}